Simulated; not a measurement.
{"formula": "Ru4Ga3Al", "space_group": "Pmmm", "property": "plasma frequency and Fermi velocity", "method": {"name": "r²SCAN", "program": "The DFT code and BoltzTraP2 26.3.1", "known_error": "In our tests on 28 metals, its plasma frequencies missed the measured ones by 13% in the median and were mostly too high, most of all in the magnets Fe and FeSn, at 1.7 and 2.6 times the measured."}, "notes": ["BoltzTraP2 interpolated the bands from 5760 irreducible k-points. The sums over the Fermi surface are at 300 K, without spin–orbit coupling. The plasma frequency is Drude's, unscreened. All electrons are taken to have one mean free path λ, which isn't calculated. Correlations that make electrons heavier are left out."], "structure": {"cell": {"a": 2.995, "b": 4.232, "c": 8.468}, "sites": [["Ru", "1a", 0, 0, 0], ["Ru", "1c", 0, 0, 0.5], ["Ru", "2r", 0, 0.5, 0.2495], ["Ga", "1f", 0.5, 0.5, 0], ["Ga", "2s", 0.5, 0, 0.2525], ["Al", "1h", 0.5, 0.5, 0.5]], "relaxed_in": "r²SCAN", "starting_structure": "a calculated one from the Alexandria database"}, "values": {"plasma_frequency_eV": 6.8, "rms_fermi_velocity_1e5_m_per_s": 5.32, "resistivity_times_mean_free_path_1e-16_ohm_m2": 6.54, "lowest_plasma_frequency_eV": 6.14, "highest_plasma_frequency_eV": 7.22, "resistivity_times_mean_free_path_along_best_axis_1e-16_ohm_m2": 5.64, "resistivity_times_mean_free_path_along_worst_axis_1e-16_ohm_m2": 7.83}, "ground_state": {"method": "r²SCAN", "program": "dft", "energy_above_hull_meV_per_atom": 2, "magnetic_order": "none"}, "notes_on_the_results": {"notes": ["The plasma frequency is 7.22 eV along a, 7.00 along b and 6.14 along c, with a root mean square of 6.80. On their own k-mesh, these sums have 0.84 states per eV and atom at the Fermi level.", "The resistivity times λ is 5.64 × 10⁻¹⁶ Ω m² along a, 6.50 along b and 7.83 along c, with a harmonic mean of 6.54."]}, "run_times": {"this_property": ["r²SCAN single point with band energies (8 atoms, 420 k-points, bands at 130 k-points): 16 s on 4 vCPUs (AMD EPYC).", "r²SCAN single point with band energies, 12 runs (8 atoms, 420 k-points): from 9 s (bands at 320 k-points) to 17 s (bands at 1,440 k-points) on 16 vCPUs (AMD EPYC), summing to 2.5 min.", "BoltzTraP2, band interpolation and Boltzmann transport, 4 runs (8 atoms, 8 bands): from 8 s (130 irreducible k-points) to 36 s (2,112 irreducible k-points) on 4 vCPUs (AMD EPYC), summing to 72 s.", "BoltzTraP2, band interpolation and Boltzmann transport (8 atoms, 8 bands, 5,760 irreducible k-points): 2.0 min on 32 vCPUs (AMD EPYC).", "Together these used 1.8 vCPU-hours."]}}